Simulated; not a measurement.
{"formula": "Li3Sc3TiTe8", "space_group": "R-3m", "property": "orbital make-up of the electronic states", "method": {"name": "r²SCAN+rVV10, with Löwdin's projections of the states", "program": "our DFT code", "known_error": "In our tests on 61 crystals, our DFT code and VASP agreed within 0.05 eV on a centre and 1 point on a share nine times in ten, but another choice of orbitals often changes a share by 10 to 60% of itself, and typically moves a centre by 0.1 eV, or by 0.3 for an early metal's d and 0.7 for a metal's p."}, "notes": ["Our DFT code projects the states on free atoms' orbitals, made orthogonal by Löwdin's method, and our own script averages over energy, so counts and shares are approximate.", "A shell's centre is the mean energy of the middle 80% of its filled states, over all its element's atoms, and its marks are the means around their 10% and 90% points. Its count includes its share of the bonds, so a formally empty shell has one too.", "Energies are from the valence-band top, and states are counted down to −17 eV. A shell may have gaps between its marks, so its centre is a mean and needn't be a level. Weight in a distant band can pull a mark far out, and the centre too.", "The shares of the highest filled and the lowest empty state are means over any states that are degenerate with them. Those within 0.3 eV can differ, since a flatter band nearby can outweigh that state.", "The rest of the states lies in shells that aren't named, such as most elements' outer s, or in no orbital, as between the atoms. Most metals' empty p shells aren't projected on, so their neighbours' counts and shares take in part of that weight.", "The d shell of Sc is wide enough to take in part of the neighbours' states, so its weight in the filled states can be too high.", "These states are calculated without spin–orbit coupling, which would split Te 5p, and could mix or swap the make-up of the band edges.", "The remaining notes are on the crystal's structure and ground state.", "With spin–orbit coupling a gap in r²SCAN+rVV10 is usually too narrow, so it needn't be nearer the real one than the gap without."], "caution": "The crystal's structure or ground state is in some doubt; see the notes after the results.", "values": {"filled_shells": {"Sc 3d": {"electrons_per_atom": 1.7, "centre_eV": null, "lower_mark_eV": null, "upper_mark_eV": -1.4}, "Ti 3d": {"electrons_per_atom": 2.6, "centre_eV": -2.56, "lower_mark_eV": -5.5, "upper_mark_eV": -1.5}, "Te 5s": {"electrons_per_atom": 1.8, "centre_eV": -11.03, "lower_mark_eV": -11.6, "upper_mark_eV": -9.7}, "Te 5p": {"electrons_per_atom": 4.7, "centre_eV": -2.63, "lower_mark_eV": -4.2, "upper_mark_eV": -1.2}}, "shares_within_0.3_eV_of_the_valence_band_top_percent": {"Te 5p": 89, "Ti 3d": 5, "Sc 3d": 4, "the rest": 2}, "shares_within_0.3_eV_of_the_conduction_band_bottom_percent": {"Ti 3d": 72, "Sc 3d": 13, "Te 5p": 10, "Te 5s": 1, "the rest": 4}, "shares_of_the_highest_filled_state_percent": {"Te 5p": 99, "the rest": 1}, "shares_of_the_lowest_empty_state_percent": {"Ti 3d": 64, "Sc 3d": 24, "Te 5p": 6, "the rest": 6}}, "structure": {"cell": {"a": 8.167, "c": 20.843}, "sites": [["Li", "9d", 0.5, 0, 0.5], ["Sc", "9e", 0.5, 0, 0], ["Ti", "3a", 0, 0, 0], ["Te", "6c", 0, 0, 0.2513], ["Te", "18h", 0.1619, 0.8381, 0.0795]], "relaxed_in": "r²SCAN+rVV10", "starting_structure": "a calculated one from the Alexandria database"}, "ground_state": {"method": "r²SCAN+rVV10", "program": "our DFT code", "energy_above_hull_meV_per_atom": 39, "magnetic_order": "none"}, "notes_on_the_results": {"notes": ["Part of Sc 3d lies far down, among the s bands, which pull its lower mark down to −7.2 eV, and can pull its centre too, which comes out at −2.58 eV, so neither is given as a value.", "The remaining notes are on the crystal's structure and ground state.", "In r²SCAN+rVV10, a gap as narrow as this crystal's is often half the real one, or less.", "Spin–orbit coupling takes the ground state's density of states at the Fermi level from 0.00 to 0.11 per eV per atom."]}, "run_times": {"this_property": ["Our DFT code, r²SCAN+rVV10 single point with density of states (15 atoms, 5×5×5 k-mesh, 9×9×9 k-mesh for the density of states): 60 s on 16 vCPUs (Intel Xeon)."]}}